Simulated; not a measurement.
{"formula": "Bi", "space_group": "R-3m", "property": "surface energy and work function", "of": {"face": "(1 0 -1 1)", "termination": "Bi, with Bi at 1.74 Å beneath it as cut"}, "method": {"name": "r²SCAN+rVV10 on a slab", "program": "dft", "known_error": "In our r²SCAN tests, work functions were 0.2 eV too low on average and up to 0.7 (37 faces of 16 crystals), and five elements' mean surface energies within 21% of measurement; compounds' are untested."}, "notes": ["The surface stress is rough: in our test on one face of a metal, it went from 0.8 to 1.9 N/m with the mesh and the thickness.", "Layers, chains or molecules can stay where the learned potential left them, with forces under the limit, so the outer atoms' moves are unsure.", "The cut breaks 5.2 Bi–Bi (3.07 Å) bonds per nm², besides 10.5 Bi–Bi (3.55 Å) contacts, for the two new faces together.", "The slab is bare and stoichiometric. A learned potential (PET-OMat) chose its cut and starting positions, from which r²SCAN+rVV10 relaxed it, with its middle held. A reconstruction may have been missed, and no other thickness was tried.", "The values leave out spin–orbit coupling."], "values": {"surface_energy_J_per_m2": 0.58, "work_function_eV": 4.36, "tensile_surface_stress_averaged_over_directions_N_per_m": 2.0, "outer_atoms_move_out_from_slab_middle_A": {"Bi": 0.09}}, "measured": ["The measured work function is 4.34 eV, from the energies of photoelectrons, on a crystalline evaporated film (Apker et al., Physical Review, 1949).", "The measured work function is 4.23 eV, on the (0001) face, (111) in rhombohedral indices, at about 110 K, by two-photon photoemission, on a single crystal (Bronner and Tegeder, Physical Review B, 2013).", "A measured value depends on the face, and on how clean and flat the surface was.", "Measured on Bi (phase not stated): mean surface energy 0.55 J/m² (523 K).", "Measured on Bi (phase not stated): mean surface energy 0.521 J/m² (512 K, in vacuum or argon).", "Measured on Bi (phase not stated): mean surface energy 0.55 J/m² (523 K, approximate value).", "Measured on Bi (rhombohedral, R-3m): work function 4.4 eV (photoelectric).", "Measured on Bi (R-3m): work function 4.4 eV (average of many determinations).", "Measured on Bi (R-3m): work function 4.22 eV (relatively uncertain value, photoemission)."], "structure": {"cell": {"a": 4.52, "c": 12.042}, "sites": [["Bi", "6c", 0, 0, 0.2336]], "relaxed_in": "r²SCAN+rVV10", "starting_structure": "a measured one from the Crystallography Open Database", "slab": {"atoms": 8, "thickness_A": 14.9, "surface_cell": {"a": 4.52, "b": 4.79, "gamma": 118.2}}}, "ground_state": {"method": "r²SCAN+rVV10", "program": "dft", "energy_above_hull_meV_per_atom": 0, "magnetic_order": "none"}, "run_times": {"this_property": ["The learned potential PET-OMat, first guess at the structure, which DFT may not use (2 atoms): 14 s on 4 vCPUs (AMD EPYC).", "The learned potential PET-OMat, screening and relaxations of candidate slabs, 3 runs (at most 112 atoms): from 20 s (1 face) to 66 s (12 faces) on 16 vCPUs (AMD EPYC), summing to 1.9 min.", "r²SCAN+rVV10 relaxation in a fixed cell, 3 runs (64 k-points, cell with vacuum): from 5 s (8 atoms, 6 steps) to 20 s (8 atoms, 5 steps) on 16 vCPUs, summing to 35 s.", "r²SCAN+rVV10 single point, 4 runs: from 13 s (8 atoms, 144 k-points, cell with vacuum) to 34 s (2 atoms, 2,592 k-points) on 4 vCPUs, summing to 99 s.", "r²SCAN+rVV10 single point, 2 runs (144 k-points, cell with vacuum): 9 s (8 atoms) and 11 s (10 atoms) on 16 vCPUs (AMD EPYC).", "Together these used 52 vCPU-minutes.", "These runs were for 3 cuts of its faces together."]}}